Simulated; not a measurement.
{"formula": "Mg2SiO4", "space_group": "Cmc2_1", "property": "point defect", "of": {"defect": "Cl on O's site", "site": ["O", "4a", 0, 0.4548, 0.9776]}, "method": {"name": "r²SCAN supercell at one k-point, searched from several starting structures in PBEsol, corrected for its size, and set against HSE06's band edges", "program": "VASP 6.6.1, with our DFT code for the band edges and the permittivity, and pydefect 0.10.1 for the correction"}, "notes": ["The remaining notes are on the crystal's structure and ground state.", "The gap in r²SCAN is typically 20 to 30% too narrow, by our tests."], "caution": "Some of these results are doubtful; see the notes after them.", "structure": {"cell": {"a": 2.765, "b": 9.376, "c": 9.366}, "sites": [["Mg", "4a", 0, 0.1091, 0], ["Mg", "4a", 0, 0.3613, 0.169], ["Si", "4a", 0, 0.373, 0.8143], ["O", "4a", 0, 0.0061, 0.253], ["O", "4a", 0, 0.2477, 0.361], ["O", "4a", 0, 0.2946, 0.642], ["O", "4a", 0, 0.4548, 0.9776]], "relaxed_in": "r²SCAN", "starting_structure": "a calculated one from the Materials Project"}, "values": {"host_band_gap_eV": 6.74, "stable_charges": [1, 0], "further_charges_may_be_stable": true, "transition_levels": [{"charges": "+1/0", "above_valence_band_eV": null, "below_conduction_band_eV": null}], "formation_energy_with_fermi_level_at_valence_band_top_eV": {"+1": -0.59, "0": null, "-1": 11.7}, "formation_energy_with_fermi_level_in_mid_gap_eV": 2.78, "growth_for_these_energies": {"favours_the_defect": "most", "chemical_potentials_from_elements_at_0_K_eV": {"Cl": -2.57, "O": -4.66}, "in_equilibrium_with": ["the phases into which the crystal would decompose, in its place", "elemental Si", "solid Mg₁₄Si₅O₂₄", "solid MgSiO₃ from the Materials Project", "solid MgCl₂ from the Materials Project"]}, "unpaired_electrons": {"+1": 0, "0": 1}}, "ground_state": {"method": "r²SCAN", "program": "our DFT code", "energy_above_hull_meV_per_atom": 208, "magnetic_order": "none"}, "notes_on_the_results": {"notes": ["Charges from +1 to −1 were calculated, in a supercell of 112 atoms whose images lie 10.9 Å apart. There, at one mean-value k-point, away from Γ, VASP relaxed 13 defect structures with PBEsol, and then, with r²SCAN, the best at each charge that the defect held. A relaxation stops, often at its first step in the second functional, once it is predicted to gain under 4 meV more in the first or 8 meV in the second, and that gain is counted. One that runs out of steps may have up to 50 meV left. The size correction (after Kumagai and Oba) uses a static permittivity of 10.6 to 18.4 by axis. Of three sites it is on the one that is lowest at a charge of +1, by 0.26 and 0.68 eV in PBEsol. Its other charges were started only there, and on another site its levels may differ. Of the four sites that O has, only three were calculated.", "Aligned by the mean electrostatic potential, HSE06's valence-band top lies 0.91 eV below r²SCAN's, and its conduction-band bottom 0.12 eV above r²SCAN's, whose gap is 5.71 eV with the supercell's settings. Unless it is said below, a deep level stays put while those edges move, so its depth changes by that edge's shift.", "It isn't known whether the defect can turn negative.", "At a charge of +1, it has 1 Si at 2.16 Å and 3 Mg at 2.22 to 2.29 Å, where O had 1 Si at 1.71 Å and 3 Mg at 2.01 Å. At a charge of 0 the defect has the localised electron. 42% of its orbital is on one Si, with 34% in all on three O and 11% on one Cl nearby. The Si's 5 bonds to O, of 1.67 to 1.82 Å, change by between −0.10 and +0.59 Å, and its bond to Cl, of 2.16 Å, lengthens by 0.11 Å. The Si moves 0.28 Å relative to those neighbours.", "At a charge of −1 it or the atoms near it can rearrange, but the best such structure that was found misses being stable by 0.00 eV where it comes nearest: it has 3 Mg at 2.20 to 2.28 Å and 1 Si at 2.38 Å, where O had 1 Si at 1.71 Å and 3 Mg at 2.01 Å.", "Lower forms of this crystal don't count as competing phases. So where a listed phase is only such a form with defects in it, as judged by its atoms' distances to their neighbours, its energy is raised by this crystal's height above that form. These energies put the crystal 180 meV per atom above its competing phases of other formulas, so it is taken as level with them, which narrows the chemical potentials' range or fixes them.", "The following capture's numbers are only for information, and aren't settled, since the energy of one of its two charges isn't. At a charge of 0 the defect can capture a hole from the valence-band top, which frees 5.54 eV. The atoms then move, by 3.5 amu^½ Å in mass-weighted distance, and give 2.60 eV to phonons, so the emission peaks at 2.94 eV. Of that relaxation, 0.49 eV is the correction for the cell's size, mostly for the ions' polarisation beyond it. The motion and its forces are only those within the cell. By the forces that set off that motion, the phonons' mean energy is 56 meV, and so the Huang–Rhys factor is 46. That makes the band 0.90 eV wide at half its height in the cold, and 1.01 eV at 300 K. The two states' parabolas cross 0.83 eV up, which is the classical barrier to capture without light. Any error in HSE06's gap passes into these energies.", "At a charge of 0 the electron is loosely trapped. In our tests such ones came out up to 1.1 eV deeper than in HSE06, so that charge's energy and levels aren't settled.", "These numbers aren't settled, and are only for information. With the Fermi level at the valence-band top, the formation energy came out at 4.95 eV at a charge of 0. A localised carrier's energy is from an orbital of the distorted cell without it, and moves with its band edge from r²SCAN to HSE06. Counted from the valence-band top, the runs put the level (+1/0) at 5.54 eV.", "Cl₂ and O₂ are taken as no richer than at 1000 K and 1 bar, and all else is at 0 K. With the Fermi level less than 0.59 eV above the valence-band top its energy is below zero, so it would form until it had pushed the Fermi level back. No growth is in equilibrium with so unstable a crystal. Its own atoms' chemical potentials are on average 0.18 eV higher than those that are used, and one element's may be many times that, which would shift the formation energies, but not the levels. The supercell's shape and volume were held, and the strain around this Cl reaches its images, so the formation energies may be too high or too low.", "Only the nearest neighbours are listed, so longer bonds may be left out. HSE06 often makes so wide a gap too narrow, by a few tenths of an eV or, in the widest, by over 2 eV, so levels may lie further from one edge or both than is given, and one just inside the true gap may be missed. The edges' error also passes into the formation energies of charged states, and of those with a shallow or localised carrier.", "The remaining notes are on the crystal's structure and ground state.", "The crystal lies 208 meV per atom above another structure of this formula, a measured one (COD 9014297) in space group Pnma."], "on_the_method": {"known_error": "Twenty donors' levels were 0.15 eV from measured ones on average, but the seven deeper than 0.1 eV were 0.4 off and the worst 1.4; formation energies were 0.5 eV off for Schottky and Frenkel pairs, nearly all in halides, and a like calculation of neutral oxygen vacancies was 0.8 eV off."}}, "run_times": {"this_property": ["Our DFT code, r²SCAN single point (14 atoms, 80 k-points): 11 s on 4 vCPUs (AMD EPYC).", "Our DFT code, HSE06 single point with band energies (14 atoms, 40 k-points, bands at 1 k-point): 22 s on 16 vCPUs (AMD EPYC).", "Our DFT code, r²SCAN single point with band energies (14 atoms, 225 k-points, bands at 4 k-points): 17 s on 4 vCPUs (AMD EPYC).", "Our DFT code, r²SCAN DFPT Γ-point phonons, permittivity and Born charges with their ground state (14 atoms, 80 k-points, further k-points of its own for the field's response): 29 s on 16 vCPUs (AMD EPYC).", "pydefect, finite-size charge corrections, 15 runs: 2 to 3 s each on 4 vCPUs (AMD EPYC), summing to 37 s.", "Its runs, timed or not, include those on the perfect crystal, and any on an element, but not those behind its hull of competing phases."]}}